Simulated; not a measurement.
{"formula": "C5H11Cl2NO2PtS", "space_group": "P1", "property": "relaxed structure and formation energy", "method": {"name": "r²SCAN+rVV10", "program": "dft", "known_error": "On molecular and organic crystals with hydrogen in our tests, none with a Hubbard U, it put 14 formation energies 0.1 eV per atom below their measured enthalpies, and made volumes 5% too small, on average. Its competing phases and elements may have used any of our builds. Put on one zero, their energies agreed within 0.13 meV per atom in nine of ten, but about one magnetic run in fifty ended in another state."}, "notes": ["The values with spin–orbit coupling rest on a further run, with no atom moved. All the others leave it out.", "The hull is built from a list of measured and predicted phases of these elements, in the same method. Most of those were relaxed by a learned potential and then loosely by DFT, which in a few left the potential's cell as it was.", "In our tests the cohesive energies of 22 transition metals missed by 0.4 eV per atom on average, and a compound carries its elements' errors in proportion.", "The formation energy leaves out zero-point energy, which matters with so much hydrogen, and in our tests those of compounds rich in N–H bonds lay 0.06 to 0.19 eV per atom below their measured enthalpies.", "The cohesive energy is relative to free atoms, and not to free molecules.", "An organic compound can lie far above the hull and still keep, since its bonds change only over high barriers.", "The groups are judged by their atoms' distances, and leave out bonds to metals.", "A label such as N1 counts that element's sites, in the structure's order.", "Our list of phases has no other structure of this formula, so none was compared.", "In a crystal of molecules, the gap in r²SCAN+rVV10 was typically 35 to 45% narrower than by G₀W₀ in our tests.", "With spin–orbit coupling a gap in r²SCAN+rVV10 is usually too narrow, so it needn't be nearer the real one than the gap without."], "values": {"formation_energy_eV_per_atom": -0.448, "energy_above_hull_meV_per_atom": 162, "cohesive_energy_eV_per_atom": 4.21, "band_gap_eV": 3.32, "gap_is_direct": false, "least_direct_gap_eV": 3.35, "density_g_per_cm3": 2.81, "volume_Å3_per_atom": 10.68, "magnetic_order": "none", "formation_energy_with_spin_orbit_eV_per_atom": -0.445, "band_gap_with_spin_orbit_eV": 3.12, "least_direct_gap_with_spin_orbit_eV": 3.12, "covalent_groups_of_non_metals_per_formula_unit": {"C5H11NO2S": 1}, "dimensions_of_bonding": 0, "is_polar": true, "nearest_neighbours_Å": {"H–O": 1.01, "N–H": 1.02, "H–C": 1.09, "C–O": 1.23, "C–S": 1.8, "N–Pt": 2.04, "Pt–Cl": 2.33}, "neighbours": {"N1 and N2": "2 H at 1.02 to 1.03 Å (105 to 106° apart), 1 C at 1.47 Å and 1 Pt at 2.04 to 2.05 Å (C–N–Pt 122°)", "H1, H2, H4, H7, H8, H10, H11, H12, H13, H15, H16, H17, H18, H19, H20 and H21": "1 C at 1.09 to 1.10 Å", "H3 and H6": "1 O at 1.01 to 1.02 Å, facing 1 O at 1.55 to 1.58 Å (O–H···O 174 to 178°)", "H5 and H22": "1 N at 1.02 to 1.03 Å, facing 1 Cl at 3.08 to 3.22 Å (N–H···Cl 117 to 137°, beyond van der Waals contact)", "H9": "1 N at 1.02 Å", "H14": "1 N at 1.03 Å, facing 1 Cl at 2.36 Å (N–H···Cl 168°)", "Pt1 and Pt2": "1 N at 2.04 to 2.05 Å, 1 S at 2.25 Å and 2 Cl at 2.33 to 2.34 Å [PtNSCl₂ square, angles 84 to 98°]", "C1 and C5": "3 H at 1.09 Å and 1 S at 1.80 Å", "C2 and C3": "2 O at 1.23 to 1.30 Å (125° apart) and 1 C at 1.51 to 1.52 Å", "C4 and C9": "1 H at 1.10 Å, 1 N at 1.47 Å and 2 C at 1.51 to 1.52 Å", "C6 and C8": "2 H at 1.09 Å (108 to 109° apart), 1 C at 1.52 Å and 1 S at 1.82 to 1.83 Å (C–C–S 115 to 118°)", "C7 and C10": "2 H at 1.09 Å (107 to 108° apart) and 2 C at 1.52 Å (C–C–C 112 to 113°)", "O1 and O4": "1 H at 1.01 to 1.02 Å and 1 C at 1.30 Å", "O2 and O3": "1 C at 1.23 Å", "S1 and S2": "2 C at 1.80 to 1.83 Å (99 to 101° apart) and 1 Pt at 2.25 Å", "Cl1, Cl2, Cl3 and Cl4": "1 Pt at 2.33 to 2.34 Å"}, "shortest_distances_of_other_pairs_Å": {"Pt–Pt": 3.54}, "lowest_mixture_of_other_formulas": [{"formula": "NH4Cl", "space_group": "P-43m", "share_of_atoms": 0.261, "formation_energy_eV_per_atom": -0.706, "structure_is_from": "the Materials Project"}, {"formula": "(H3O)Cl·2H2O", "space_group": "Cc", "share_of_atoms": 0.239, "formation_energy_eV_per_atom": -1.036, "structure_is_from": "the Materials Project"}, {"formula": "C", "share_of_atoms": 0.196}, {"formula": "CH4", "space_group": "I-43m", "share_of_atoms": 0.109, "formation_energy_eV_per_atom": -0.258, "structure_is_from": "the Materials Project"}, {"formula": "(H3O)Cl", "space_group": "R3m", "share_of_atoms": 0.109, "formation_energy_eV_per_atom": -0.969, "structure_is_from": "the Materials Project"}, {"formula": "PtS", "space_group": "P4_2/mmc", "share_of_atoms": 0.087, "formation_energy_eV_per_atom": -0.518, "structure_is_from": "the Materials Project"}], "energy_above_that_mixture_meV_per_atom": 162}, "measured": ["The calculation began from the structure of COD 2012091 (doi:10.1107/S0108270101006874).", "Measured: volume 11.08 Å³/atom (130 K, diffraction)."], "structure": {"cell": {"a": 7.159, "b": 8.296, "c": 8.798, "alpha": 74.87, "beta": 84.52, "gamma": 77.06}, "sites": [["N", "1a", 0.0002, -0.0009, -0.0033], ["N", "1a", 0.4044, 0.204, 0.7203], ["H", "1a", 0.0108, 0.5602, 0.7939], ["H", "1a", 0.1187, 0.1547, 0.1861], ["H", "1a", 0.101, 0.6724, 0.4587], ["H", "1a", 0.135, 0.4235, 0.9641], ["H", "1a", 0.1472, 0.9893, 0.9859], ["H", "1a", 0.1997, 0.5145, 0.2699], ["H", "1a", 0.2152, 0.1418, 0.5897], ["H", "1a", 0.2434, 0.743, 0.7869], ["H", "1a", 0.2934, 0.2777, 0.7689], ["H", "1a", 0.3471, 0.8764, 0.5376], ["H", "1a", 0.4043, 0.6054, 0.9346], ["H", "1a", 0.4197, 0.5685, 0.7418], ["H", "1a", 0.4715, 0.1182, 0.3609], ["H", "1a", 0.5146, 0.2691, 0.6994], ["H", "1a", 0.5908, 0.8191, 0.4758], ["H", "1a", 0.6402, 0.1053, 0.5002], ["H", "1a", 0.6813, 0.2824, 0.2072], ["H", "1a", 0.7832, 0.9876, 0.1721], ["H", "1a", 0.854, 0.4011, 0.2161], ["H", "1a", 0.9642, 0.1008, 0.3501], ["H", "1a", 0.9602, 0.6115, 0.9806], ["H", "1a", 0.9782, 0.8934, 0.9681], ["Pt", "1a", 0.4928, 0.9894, 0.8964], ["Pt", "1a", 0.885, 0.1974, 0.8176], ["C", "1a", 0.0008, 0.5083, 0.9209], ["C", "1a", 0.0343, 0.8121, 0.2555], ["C", "1a", 0.2764, 0.3767, 0.4719], ["C", "1a", 0.3452, 0.1956, 0.5674], ["C", "1a", 0.3866, 0.6649, 0.8096], ["C", "1a", 0.4918, 0.895, 0.5455], ["C", "1a", 0.4985, 0.0831, 0.4866], ["C", "1a", 0.8259, 0.3004, 0.1679], ["C", "1a", 0.9372, 0.988, 0.163], ["C", "1a", 0.9731, 0.1356, 0.2212], ["O", "1a", 0.0261, 0.7904, 0.4077], ["O", "1a", 0.1086, 0.7009, 0.1865], ["O", "1a", 0.2357, 0.4963, 0.5358], ["O", "1a", 0.2548, 0.3906, 0.3233], ["S", "1a", 0.5616, 0.7978, 0.7492], ["S", "1a", 0.8069, 0.3957, 0.9573], ["Cl", "1a", 0.4371, 0.1819, 0.0555], ["Cl", "1a", 0.5917, 0.7641, 0.1121], ["Cl", "1a", 0.7686, 0.4091, 0.5962], ["Cl", "1a", 0.9552, 0.9931, 0.6695]], "relaxed_in": "r²SCAN+rVV10", "before_relaxation": {"source": "a measured one from the Crystallography Open Database", "space_group": "P1", "cell": {"a": 7.265, "b": 8.361, "c": 8.885, "alpha": 74.95, "beta": 86.04, "gamma": 77.87}, "sites": [["N", "1a", 0, 0, 0], ["N", "1a", 0.4034, 0.2005, 0.721], ["H", "1a", 0.006, 0.5602, 0.8174], ["H", "1a", 0.0942, 0.1595, 0.1841], ["H", "1a", 0.1009, 0.7081, 0.4497], ["H", "1a", 0.1171, 0.4224, 0.9533], ["H", "1a", 0.1244, 0.9985, 0.9969], ["H", "1a", 0.2233, 0.4886, 0.279], ["H", "1a", 0.2358, 0.1411, 0.5827], ["H", "1a", 0.2681, 0.7325, 0.7761], ["H", "1a", 0.305, 0.2624, 0.7609], ["H", "1a", 0.3671, 0.884, 0.5332], ["H", "1a", 0.3988, 0.6147, 0.9109], ["H", "1a", 0.4195, 0.5805, 0.7446], ["H", "1a", 0.4795, 0.1232, 0.3758], ["H", "1a", 0.4961, 0.2597, 0.7039], ["H", "1a", 0.5769, 0.8393, 0.4793], ["H", "1a", 0.6194, 0.1062, 0.5085], ["H", "1a", 0.6997, 0.2696, 0.2044], ["H", "1a", 0.801, 0.9912, 0.1686], ["H", "1a", 0.8436, 0.3796, 0.2189], ["H", "1a", 0.9738, 0.1032, 0.3346], ["H", "1a", 0.9838, 0.5828, 0.9878], ["H", "1a", 0.9864, 0.904, 0.9778], ["Pt", "1a", 0.4935, 0.9877, 0.8936], ["Pt", "1a", 0.884, 0.1951, 0.82], ["C", "1a", 0.0011, 0.5023, 0.9257], ["C", "1a", 0.0367, 0.8121, 0.2549], ["C", "1a", 0.2787, 0.3754, 0.4715], ["C", "1a", 0.3452, 0.1954, 0.5656], ["C", "1a", 0.3923, 0.6665, 0.801], ["C", "1a", 0.4934, 0.8991, 0.5456], ["C", "1a", 0.4971, 0.088, 0.4877], ["C", "1a", 0.8213, 0.2961, 0.1679], ["C", "1a", 0.9368, 0.9883, 0.163], ["C", "1a", 0.9718, 0.1357, 0.2216], ["O", "1a", 0.0232, 0.7912, 0.4072], ["O", "1a", 0.1133, 0.7059, 0.1901], ["O", "1a", 0.2355, 0.4911, 0.5342], ["O", "1a", 0.2648, 0.3896, 0.3231], ["S", "1a", 0.5616, 0.8014, 0.7474], ["S", "1a", 0.8069, 0.3921, 0.9606], ["Cl", "1a", 0.4322, 0.1715, 0.0562], ["Cl", "1a", 0.5988, 0.7625, 0.1023], ["Cl", "1a", 0.7668, 0.4046, 0.6025], ["Cl", "1a", 0.9544, 0.9951, 0.6766]]}}, "notes_on_the_results": {"notes": ["DFT reaches this structure both by itself and after a learned potential has taken the relaxation's first steps. No distortion of lower symmetry was looked for, except any that an order of spins or orbitals brings, so the crystal may be unstable against one.", "The strongest bonds, judged by their lengths, form separate PtC₅O₂NH₁₁SCl₂ groups, and the shortest contact between those is H–O at 1.55 Å. Between atoms other than H it is O–O at 2.57 Å.", "The formation energy is relative to N₂ molecules, H₂ molecules, fcc Pt, graphite, O₂ molecules, orthorhombic S₈ and Cl₂ molecules.", "The relaxed crystal is itself among the listed phases, and the Materials Project or the COD lists a sample in its space group.", "No moments survive from a start with parallel spins.", "The band gap is indirect, from the zone-boundary point k = (0.5, 0.5, 0.5) to Γ. The least direct gap lies at Γ. Here k is in the reciprocal axes of the conventional cell."]}, "run_times": {"relaxation_and_ground_state": ["The learned potential PET-MAD, first guess at the structure, which DFT may not use (46 atoms): 47 s on 4 vCPUs (AMD EPYC).", "r²SCAN+rVV10 single point, 3 runs (46 atoms): from 6 s (12 k-points) to 22 s (24 k-points, spin-polarised) on 16 vCPUs (AMD EPYC), summing to 44 s.", "r²SCAN+rVV10 relaxation, 3 runs (46 atoms): from 29 s (12 k-points, 10 steps) to 45 s (90 k-points, 2 steps) on 16 vCPUs (AMD EPYC), summing to 1.8 min.", "r²SCAN+rVV10 single point with band energies, 3 runs (46 atoms, 24 k-points): from 16 s (bands at 15 k-points) to 48 s (bands at 107 k-points) on 16 vCPUs (AMD EPYC), summing to 82 s.", "r²SCAN+rVV10+SOC single point with band energies, 2 runs (46 atoms, 12 k-points): 24 s (bands at 13 k-points) and 37 s (with a search for the band edges over many further k-points) on 16 vCPUs (AMD EPYC).", "Together these used 82 vCPU-minutes."]}}